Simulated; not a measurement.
{"formula": "LaAg5F8", "space_group": "I-4m2", "property": "refractive index and optical absorption", "method": {"name": "r²SCAN by independent particles, moved to HSE06's gap, without excitons, local fields, phonons or spin–orbit coupling", "program": "dft", "known_error": "In our tests on 54 crystals with direct gaps over 1.2 eV, it missed the refractive index measured below the gap by 3% on average, while Abbe numbers were about a quarter too high, and absorption near the edge was often only half the measured."}, "notes": ["r²SCAN misplaces the f levels of La, so the transitions from or to them are unreliable.", "The onsets share the error of HSE06's gap. In our tests on 80 compounds of Cu or Ag, HSE06 missed the measured gap by 0.35 eV on average, and was usually too narrow.", "The remaining notes are on the crystal's structure and ground state.", "r²SCAN puts Cu's and Ag's filled d levels too high, so such a compound's gap is typically 1 to 2 eV too narrow, and can close."], "structure": {"cell": {"a": 7.572, "c": 7.46}, "sites": [["Ag", "2a", 0, 0, 0], ["Ag", "8i", 0.2474, 0, 0.3272], ["La", "2c", 0, 0.5, 0.25], ["F", "8i", 0.2014, 0, 0.6492], ["F", "8i", 0.3133, 0, 0.0197]], "relaxed_in": "r²SCAN", "starting_structure": "a calculated one from the Alexandria database"}, "values": {"refractive_index_at_long_wavelengths": 1.76, "electronic_permittivity": 3.09, "refractive_index_at_589_nm": 1.79, "refractive_index_at_589_nm_by_polarisation": {"across c": 1.8, "along c": 1.78}, "birefringence_at_long_wavelengths": 0.01, "birefringence_at_589_nm": 0.019, "abbe_number": 24, "onset_of_direct_absorption_at_1_per_μm_eV": 3.22, "onset_above_band_gap_eV": 0.56, "onset_of_direct_absorption_at_10_per_μm_eV": 4.43, "direct_absorption_at_589_nm_per_μm": 0, "efficiency_of_an_ideal_solar_cell_0.5_μm_thick_by_direct_absorption_percent": 2.7}, "ground_state": {"method": "r²SCAN", "program": "dft", "energy_above_hull_meV_per_atom": 41, "magnetic_order": "none"}, "notes_on_the_results": {"notes": ["Every transition is moved up by 1.41 eV, which makes the least direct gap 2.90 eV, as in HSE06. The band gap in HSE06 is 2.67 eV, and without phonons nothing is absorbed between the two.", "The transition across r²SCAN's least direct gap, at Γ, is forbidden or nearly so: its Kane energy 2|p|²/m is under 0.01 eV. The first transition at that point whose mean Kane energy is 1 eV or more lies 2.77 eV higher.", "Direct absorption that is under 1 per μm, but can still matter in a thick piece, begins at the least direct gap of 2.90 eV.", "Some polarisation reaches 1 per μm at 3.19 eV, and at 3.69 eV all of them do, a spread of 0.50 eV. By axis, it is first reached at 3.19 eV across c and 3.69 eV along c.", "Up to 10 eV, the mean ε₂, smoothed, has a peak of 0.81 at 4.4 eV.", "Sunlight (AM1.5G) offers 4.3 mA/cm² above the band gap of 2.67 eV, of which a film 500 nm thick on a mirror, with no reflection at its front, absorbs 1.2 by direct transitions. With only the radiative loss of a perfect absorber with that gap, a film's efficiency would be 2.7%."]}, "run_times": {"this_property": ["HSE06 single point (14 atoms, 4×4×4 k-mesh): 27 s on 16 vCPUs (AMD EPYC).", "r²SCAN single point with independent-particle optics, 2 runs (14 atoms, 72 k-points): 22 s (1 k-point for the optics, 31 empty bands) and 6.0 min (57 empty bands) on 4 vCPUs (AMD EPYC).", "Together these used 33 vCPU-minutes."]}}